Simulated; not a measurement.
{"formula": "Hf3InP", "space_group": "Cmcm", "property": "relaxed structure and formation energy", "method": {"name": "r²SCAN", "program": "dft", "known_error": "On compounds other than oxides and halides in our tests, it missed measured formation enthalpies by 0.06 eV per atom and volumes by 1.6% on average. Its competing phases and elements may have used any of our builds. Put on one zero, their energies agreed within 0.13 meV per atom in nine of ten, but about one magnetic run in fifty ended in another state."}, "notes": ["A learned potential took the relaxation's first steps, and DFT finished it. No distortion of lower symmetry was looked for, except any that an order of spins or orbitals brings, so the crystal may be unstable against one.", "The values with spin–orbit coupling rest on a further run, with no atom moved. All the others leave it out.", "The hull is built from a list of measured and predicted phases of these elements, in the same method. Most of those were relaxed by a learned potential and then loosely by DFT, which in a few left the potential's cell as it was.", "In our tests the cohesive energies of 22 transition metals missed by 0.4 eV per atom on average, and a compound carries its elements' errors in proportion.", "The states at the Fermi level are averaged over about 0.1 eV.", "A label such as Hf1 counts that element's sites, in the structure's order.", "Our list of phases has no other structure of this formula, so none was compared."], "values": {"formation_energy_eV_per_atom": -0.677, "energy_above_hull_meV_per_atom": 90, "cohesive_energy_eV_per_atom": 5.65, "band_gap_eV": 0.0, "states_at_fermi_level_per_eV_per_atom": 0.62, "unenhanced_sommerfeld_coefficient_mJ_per_K2_per_mol_of_atoms": 1.47, "density_g_per_cm3": 10.92, "volume_Å3_per_atom": 20.71, "magnetic_order": "none", "formation_energy_with_spin_orbit_eV_per_atom": -0.681, "band_gap_with_spin_orbit_eV": 0.0, "states_at_fermi_level_with_spin_orbit_per_eV_per_atom": 0.64, "dimensions_of_bonding": 3, "is_polar": false, "nearest_neighbours_Å": {"Hf–P": 2.48, "Hf–In": 2.98}, "neighbours": {"Hf1": "2 P at 2.48 Å (158° apart), 3 In (2 at 2.99 and 1 at 3.52 Å) and 10 Hf (4 at 3.40, 2 at 3.60 and 4 at 3.64 Å)", "Hf2": "2 P at 2.50 Å (92° apart), 3 In (2 at 2.98 and 1 at 3.16 Å) and 9 Hf at 3.30 to 3.64 Å", "In": "9 Hf at 2.98 to 3.52 Å", "P": "6 Hf (2 at 2.48 and 4 at 2.50 Å) [PHf₆ octahedron, angles 86 to 94°]"}, "shortest_distances_of_other_pairs_Å": {"In–In": 3.6}, "lowest_mixture_of_other_formulas": [{"formula": "Hf5In3P", "space_group": "P6_3/mcm", "share_of_atoms": 0.6, "formation_energy_eV_per_atom": -0.548, "structure_is_by_analogy": true}, {"formula": "Hf2P", "space_group": "Pnnm", "share_of_atoms": 0.4, "formation_energy_eV_per_atom": -1.096, "structure_is_from": "the Materials Project"}], "energy_above_that_mixture_meV_per_atom": 90}, "structure": {"cell": {"a": 3.605, "b": 11.806, "c": 9.734}, "sites": [["Hf", "4c", 0, 0.0402, 0.25], ["Hf", "8f", 0, 0.359, 0.0511], ["In", "4c", 0, 0.7419, 0.25], ["P", "4a", 0, 0, 0]], "relaxed_in": "r²SCAN", "before_relaxation": {"source": "a calculated one from the Open Quantum Materials Database", "space_group": "Cmcm", "cell": {"a": 3.599, "b": 11.878, "c": 9.786}, "sites": [["Hf", "4c", 0, 0.0387, 0.25], ["Hf", "8f", 0, 0.3584, 0.0497], ["In", "4c", 0, 0.7419, 0.25], ["P", "4a", 0, 0, 0]]}}, "notes_on_the_results": {"notes": ["The formation energy is relative to hcp Hf, tetragonal In and black P (measured enthalpies usually start from red P or else from white P, which lies higher).", "No lower state came from starting with parallel or opposed spins."]}, "run_times": {"relaxation_and_ground_state": ["The learned potential PET-MAD, first guess at the structure, which DFT may not use (10 atoms): 11 s on 4 vCPUs (Intel Xeon).", "r²SCAN single point, 9 runs (10 atoms): from 19 s (180 k-points, light settings) to 63 s (180 k-points, spin-polarised, light settings) on 4 vCPUs (Intel Xeon), summing to 6.4 min.", "r²SCAN single point, 3 runs (spin-polarised, light settings): from 18 s to 28 s (both of those: 20 atoms, 90 k-points) on 16 vCPUs (Intel Xeon), summing to 68 s.", "r²SCAN relaxation (10 atoms, 192 k-points, 6 steps): 21 s on 16 vCPUs (Intel Xeon).", "r²SCAN single point with band energies (10 atoms, 288 k-points, bands at 187 k-points): 30 s on 16 vCPUs (Intel Xeon).", "r²SCAN single point with density of states (10 atoms, 96 k-points, 768-point k-mesh for the density of states): 10 s on 16 vCPUs (Intel Xeon).", "r²SCAN+SOC single point with density of states (10 atoms, 96 k-points, 768-point k-mesh for the density of states): 58 s on 16 vCPUs (Intel Xeon).", "Together these used 76 vCPU-minutes."]}}